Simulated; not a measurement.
{"fragment": "BH2F", "formula": "BH2F", "face": "Rh(211)", "about": "Part of a network of reactions for the thermal atomic layer deposition of Rh on itself. The slab was cut from the crystal at rev-vdW-DF2's lattice (a = 3.811 Å), and is 8.4 Å thick, with its lowest 50% of atoms held. It has (111) terraces three atoms wide, between (100) steps. In rev-vdW-DF2's tests of this slab with Cl, CO and an adatom, a finer k-mesh than the energies' moved an energy of adsorption by up to 0.02 eV (1.3%), a wider cell (where the site was the same) by 0.006 eV (0.4%), and more held layers by 0.03 eV (1.7%), where the percentages are of those energies' mean size. The clean slab has no moment in rev-vdW-DF2, but r²SCAN+rVV10 has a magnetic state that is 2 meV an atom lower, which isn't used.", "method": "Plane-wave PAW DFT. rev-vdW-DF2 made the structures and vibrations, from starts that learned potentials proposed, and r²SCAN+rVV10, optB88-vdW and RPBE are single points on those structures. optB88-vdW is close kin to rev-vdW-DF2, so their agreement shows little, and RPBE has no dispersion, so it binds large fragments too weakly. A star marks what is adsorbed. Each fragment is alone in its cell on a clean face, where a film that grows is crowded and rough. Energies are electronic, with no zero-point energy unless they say so. The slab is Rh72, with its lowest 36 atoms held, in a cell of 1.07 nm² by 25 Å, with a dipole correction. Its k-mesh is 2×2 shifted for structures and 3×3 for energies, which are extrapolated from a Gaussian smearing of 0.2 eV. Each energy had a search for lower electronic states. rev-vdW-DF2's also tested for a magnet, and the other methods have spin only where it found one. Free molecules and solids were relaxed in rev-vdW-DF2 too, in cells and meshes of their own, and each method has one cutoff for them and the slab. Atoms count as bonded within 1.22 times the sum of their covalent radii plus 0.1 Å, and hollows of different stacking aren't told apart. Wavenumbers are with the slab held still, so by the reduced mass the stretch of a bond to one of its atoms is too low, by up to about half where that atom is much the lighter.", "search": "The learned potential PET-MAD relaxed 40 starts, which were made by docking it at random sites. It then tried 16 changes to the lowest. Another learned potential relaxed 96 more starts. DFT relaxed 2 of the proposed structures.", "known_errors": ["Against 9 binding energies of H, O and small molecules on Ru, Rh and Ir, derived from measurements, the mean absolute error was 0.33 eV (29% of the mean size) in rev-vdW-DF2, 0.49 (43%) in r²SCAN+rVV10, 0.33 (29%) in optB88-vdW and 0.29 (25%) in RPBE. In rev-vdW-DF2, all of them were too strong. RPBE's error is mostly that of NH₃ and two alkanes, which it binds too weakly or not at all. In rev-vdW-DF2, 7 differences between them of over 0.2 eV (0.61 on average) were 25% off, and 100% had the right sign. So rev-vdW-DF2 missed our pass mark (0.2 eV and 25%, with differences under 50% off and 85% right in sign). Trends between faces are barely tested. No measured case had a halogen, a precursor or a large ligand, or was on Mo or a compound.", "A random 75 early fragments were searched again, about three times as hard and from another seed. In rev-vdW-DF2 that found a state over 0.1 eV lower (3% of a mean formation energy) in 6 of them, by at most 0.8 eV. The larger ones among them had had about 50 to 65 starts on PET-MAD, where later ones have 112."], "first_starts_that_became_something_else_on_PET-MAD": {"BF* + 2 H*": 36, "BHF* + H*": 2}, "adsorption_energy_eV": {"reaction": "BH2F(g) → BH2F*", "rev-vdW-DF2": -2.07, "r²SCAN+rVV10": -2.43, "optB88-vdW": -1.93, "RPBE": -1.56, "range": "0.87 eV, 44% of their mean size (0.50 eV without RPBE)", "signs": "agree"}, "formation_energy_eV": {"reaction": "BH3(g) + HF(g) → BH2F* + H2(g)", "rev-vdW-DF2": -3.5, "r²SCAN+rVV10": -3.85, "optB88-vdW": -3.38, "RPBE": -2.87, "range": "0.98 eV, 29% of their mean size (0.47 eV without RPBE)", "signs": "agree"}, "desorption": {"about": "Whole, by detailed balance with an ideal gas, assuming that every collision sticks with no barrier, on 15 sites a nm². It may react sooner. The adsorbate's atoms vibrate harmonically on a rigid slab, with imaginary modes and those under 50 cm⁻¹ raised to that, which understates the entropy of what is loosely bound.", "°C": [200, 300, 400], "rev-vdW-DF2_zero_point_change_on_adsorbing_eV": -0.05, "free_energy_of_adsorption_at_10_Pa_eV": {"rev-vdW-DF2": [-0.95, -0.71, -0.47], "r²SCAN+rVV10": [-1.31, -1.06, -0.83], "optB88-vdW": [-0.81, -0.57, -0.33], "RPBE": [-0.44, -0.19, 0.04]}, "log10_rate_constant_per_s": {"rev-vdW-DF2": [-6.0, -2.1, 0.6], "r²SCAN+rVV10": [-9.8, -5.2, -2.1], "optB88-vdW": [-4.5, -0.9, 1.6], "RPBE": [-0.5, 2.4, 4.4], "range": [9.3, 7.6, 6.5], "range_without_RPBE": [5.3, 4.3, 3.7]}}, "in_rev-vdW-DF2": {"bonded": "B to 2 Rh; H to 1 Rh (×2)", "bonds_to_the_slab_Å": {"B1–Rh(s)": [2.08, 2.08], "H2–Rh(s)": [1.67], "H3–Rh(s)": [1.67]}, "own_bonds_Å": {"B1–H2": 1.47, "B1–H3": 1.47, "B1–F4": 1.33}, "bader_charge_e": -0.01, "bader_charges_e": {"B1": 1.26, "H2": -0.23, "H3": -0.22, "F4": -0.83}, "work_function_eV": {"clean": 5.15, "with_it": 5.28}, "d_band_centre_of_the_bonded_atoms_when_clean_eV": -1.59, "largest_move_of_a_slab_atom_Å": 0.08, "wavenumbers_cm-1": "51 123 262 304 353 514 599 925 973 1237 1719 1756", "structure_Å": "B1 0.00 0.00 1.48; H2 -1.44 0.13 1.73; H3 0.41 -1.39 1.73; F4 0.63 0.77 2.36; Rh(s) 0.61 -1.40 0.07; Rh(s) -1.50 0.32 0.07"}, "doubts": ["Some of these results are doubtful; see the notes after them."], "notes_on_the_results": {"doubts": ["In DFT 1 of its 2 starts didn't stay whole, and the lowest of those became BF* + 2 H*, so this minimum may be a high and short-lived one, whose energy is no guide to how strongly the face binds it."]}, "run_times": ["a search for a fragment's poses with the learned potential PET-MAD (76 atoms): 268 s on 16 vCPUs (Intel Xeon).", "relaxations with a learned potential, and not DFT (76 atoms): 10 s on one shared H100.", "rev-vdW-DF2 relaxation of a slab, 3 runs (72 to 76 atoms): 34 to 439 s each on 16 vCPUs (AMD EPYC, Intel Xeon).", "rev-vdW-DF2 single point on a slab, with a search for lower electronic states, 3 runs (72 to 76 atoms): 25 to 1,049 s each on 16 vCPUs (AMD EPYC, Intel Xeon).", "r²SCAN+rVV10 single point on a slab, with a search for lower electronic states, 2 runs (72 to 76 atoms): 122 to 151 s each on 16 vCPUs (AMD EPYC).", "optB88-vdW single point on a slab, with a search for lower electronic states, 2 runs (72 to 76 atoms): 38 to 67 s each on 16 vCPUs (AMD EPYC).", "RPBE single point on a slab, with a search for lower electronic states, 2 runs (72 to 76 atoms): 29 to 80 s each on 16 vCPUs (AMD EPYC, Intel Xeon).", "rev-vdW-DF2 force constants of an adsorbate by finite differences in the DFT code (76 atoms): 1,128 s on 16 vCPUs (Intel Xeon)."]}